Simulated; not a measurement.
{"formula": "Ba2N2Te", "space_group": "C2/m", "property": "band gap", "method": {"name": "HSE06, without phonons or spin–orbit coupling, but for the values that name the coupling", "program": "dft", "known_error": "We have no test on such magnets, and in our tests on 44 magnetic insulators of 3d metals HSE06 missed the measured gap by 0.7 eV on average."}, "notes": ["Whether the gap is direct is judged in the zone of the magnetic cell, which is twice as large as the crystal's primitive cell and folds its bands.", "That is with the moments along c, and is only an estimate, since a magnet's band edges may be other states in the two methods.", "The remaining notes are on the crystal's structure and ground state.", "r²SCAN+rVV10 can choose the wrong magnetic order, or give one to a crystal that really has none."], "structure": {"cell": {"a": 8.045, "b": 4.528, "c": 8.226, "beta": 112.98}, "sites": [["Ba", "4i", 0.2207, 0, 0.7149], ["N", "4i", 0.4464, 0, 0.537], ["Te", "2a", 0, 0, 0]], "relaxed_in": "r²SCAN+rVV10", "starting_structure": "a calculated one from the Alexandria database"}, "values": {"band_gap_eV": 1.25, "gap_type": "indirect", "least_direct_gap_eV": 1.48, "band_gap_with_spin_orbit_eV": 1.25, "sizes_of_the_largest_moments_within_atomic_spheres_μB": {"N": 0.25}}, "ground_state": {"method": "r²SCAN+rVV10", "program": "dft", "energy_above_hull_meV_per_atom": 60, "band_gap_eV": 0.5, "band_gap_with_spin_orbit_eV": 0.49, "magnetic_order": "antiferromagnetic"}, "notes_on_the_results": {"notes": ["Spin–orbit coupling doesn't change the gap in r²SCAN+rVV10 on this structure, and so is taken not to change HSE06's."]}, "run_times": {"this_property": ["HSE06 single point with band energies (10 atoms, 30 k-points, bands at 6 k-points, spin-polarised): 17 s on 16 vCPUs (AMD EPYC)."]}}